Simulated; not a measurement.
{"formula": "BaMgRuP", "space_group": "P4/nmm", "property": "relaxed structure and formation energy", "method": {"name": "r²SCAN+rVV10", "program": "dft", "known_error": "On layered crystals in our tests, it missed measured formation enthalpies by 0.08 eV per atom and volumes by 1.9% on average. Its competing phases and elements may have used any of our builds. Put on one zero, their energies agreed within 0.13 meV per atom in nine of ten, but about one magnetic run in fifty ended in another state."}, "notes": ["A learned potential took the relaxation's first steps, and DFT finished it. No distortion of lower symmetry was looked for, except any that an order of spins or orbitals brings, so the crystal may be unstable against one.", "The hull is built from a list of measured and predicted phases of these elements, in the same method. Most of those were relaxed by a learned potential and then loosely by DFT, which in a few left the potential's cell as it was.", "In our tests the cohesive energies of 22 transition metals missed by 0.4 eV per atom on average, and a compound carries its elements' errors in proportion.", "The states at the Fermi level are averaged over about 0.1 eV.", "Our list of phases has no other structure of this formula, so none was compared."], "caution": "Some of these results are doubtful; see the notes after them.", "values": {"formation_energy_eV_per_atom": -0.656, "energy_above_hull_meV_per_atom": 125, "cohesive_energy_eV_per_atom": 4.23, "band_gap_eV": 0.0, "states_at_fermi_level_per_eV_per_atom": 0.4, "unenhanced_sommerfeld_coefficient_mJ_per_K2_per_mol_of_atoms": 0.93, "density_g_per_cm3": 4.69, "volume_Å3_per_atom": 25.97, "magnetic_order": "none", "dimensions_of_bonding": 2, "is_polar": false, "nearest_neighbours_Å": {"Ru–P": 2.33, "Mg–Mg": 2.87, "Ba–P": 3.34}, "neighbours": {"Ba": "4 P at 3.34 Å [BaP₄, all to one side, with angles of 75 and 119°; 1 more P at 3.98 Å]", "Mg": "4 Mg at 2.87 Å [square]", "Ru": "4 P at 2.33 Å and 4 Ru at 2.87 Å [RuP₄ tetrahedron, angles 104 to 121°]", "P": "4 Ru at 2.33 Å and 4 Ba at 3.34 Å [PRu₄Ba₄ square antiprism]"}, "shortest_distances_of_other_pairs_Å": {"Ba–Ru": 3.49}, "lowest_mixture_of_other_formulas": [{"formula": "Ba2MgP2", "space_group": "Ibam", "share_of_atoms": 0.625, "formation_energy_eV_per_atom": -1.214, "structure_is_from": "our own calculations"}, {"formula": "Mg3Ru2", "space_group": "P4_132", "share_of_atoms": 0.208, "formation_energy_eV_per_atom": -0.106, "structure_is_from": "the Materials Project"}, {"formula": "Ru", "share_of_atoms": 0.167}], "energy_above_that_mixture_meV_per_atom": 125}, "structure": {"origin_choice": 2, "cell": {"a": 4.064, "c": 12.579}, "sites": [["Ba", "2c", 0.25, 0.25, 0.2747], ["Mg", "2a", 0.75, 0.25, 0], ["Ru", "2b", 0.75, 0.25, 0.5], ["P", "2c", 0.25, 0.25, 0.5907]], "relaxed_in": "r²SCAN+rVV10", "before_relaxation": {"source": "a calculated one from the Alexandria database", "space_group": "P4/nmm", "origin_choice": 2, "cell": {"a": 4.105, "c": 12.58}, "sites": [["Ba", "2c", 0.25, 0.25, 0.2726], ["Mg", "2a", 0.75, 0.25, 0], ["Ru", "2b", 0.75, 0.25, 0.5], ["P", "2c", 0.25, 0.25, 0.5916]]}}, "notes_on_the_results": {"notes": ["In a separate calculation of its elastic constants at 0 K, a strain lowered the structure's energy, so it came out mechanically unstable. These values are for it undistorted.", "Through its 4 P, Ba shares edges with 4 Ba and 4 Ru, and corners with 4 Ba (Ba–P–Ba 119°) and 8 Ru. Through its 4 P, Ru shares edges with 4 Ba and 4 Ru, and corners with 8 Ba and 4 Ru (Ru–P–Ru 121°). That count leaves out Mg.", "The strongest bonds, judged by their lengths, form layers, and the shortest contact between those is Ba–Mg at 4.01 Å.", "The formation energy is relative to bcc Ba, hcp Mg, hcp Ru and black P (measured enthalpies usually start from red P or else from white P, which lies higher).", "No moments survive from a start with parallel spins. The first, coarse run had moments, which died in the relaxation."]}, "run_times": {"relaxation_and_ground_state": ["The learned potential PET-MAD, first guess at the structure, which DFT may not use (8 atoms): 11 s on 4 vCPUs (AMD EPYC).", "r²SCAN+rVV10 single point, 3 runs (8 atoms): from 8 s (50 k-points, spin-polarised) to 15 s (144 k-points, light settings) on 4 vCPUs, summing to 32 s.", "r²SCAN+rVV10 relaxation, 2 runs (8 atoms, 6 steps): 11 s (243 k-points, spin-polarised) and 13 s (432 k-points) on 16 vCPUs.", "r²SCAN+rVV10 single point with band energies (8 atoms, 200 k-points, bands at 123 k-points): 9 s on 16 vCPUs (AMD EPYC).", "Together these used 12 vCPU-minutes."]}}